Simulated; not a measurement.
{"material": "amorphous Hf₆₇La₁₈Y₁₅ oxynitride with 24% N", "family": "amorphous high-κ oxides", "design": {"base": "Hf", "second": "Y", "second_percent": 15, "third": "La", "third_percent": 18, "fourth": null, "fourth_percent": 0, "nitrogen": 24}, "nominal_atomic_percent": {"Hf": 25.39, "La": 6.82, "N": 14.9, "O": 47.19, "Y": 5.69}, "method": "One cell of this glass, which learned potentials quenched from the melt and DFT then relaxed. One cell's values scatter about the glass's. Springs kept the hot anions from pairing. So fast a quench leaves more disorder than a real glass has, and the composition may really crystallise or unmix. VASP then calculated the cells in r²SCAN+rVV10 at one k-point, without spin. A cell counts as relaxed if no force is over 0.15 eV/Å. A learned potential proposes how the ions follow a strain or a field, and directions in which it slides are pinned. That can leave one cell's modulus a fifth too high. The moduli are Voigt's averages, an upper bound. Neighbours are counted within 1.32 times the cation's usual distance to its three nearest anions, and their means are over the cations. The mean bond length averages each kind of bond's median. The formation energy is from the elements' crystals and molecules, whose runs had their own cutoff and k-meshes, with no correction. The electrons' responses are plain r²SCAN's. The spectrum is of independent electrons on a finer mesh, with the empty bands raised by HSE06's shift. Tauc's line is fitted where α is 30,000 to 200,000 per cm, and no gap is given where it ends well below the cells' lowest transitions. The index is at 633 nm, from ε∞ in a finite field, with that spectrum's dispersion.", "check_against_measurements": {"summary": "Against measurements on dense films and bulk glasses of oxides and oxynitrides, this method's mean error, and its root-mean-square error in a change, were: density 1% low and 5% (45 cases); Young's modulus 18% low and 21% (29 cases); index 1% high and 3% (34 cases); dielectric constant κ 3% low and 37% (76 cases); Tauc gap 13% low and 23% (31 cases, and 1 with no value). Over amorphous materials of all sorts, they were 1% high and 2% for 50 bond lengths, and 1% high and 13% for 53 coordination numbers. No formation energy or thermal conductivity was compared.", "properties": {"density": {"bar": "met", "least_change_taken_as_resolved": "12%"}, "Young's modulus": {"bar": "missed, with an error in a change of 21% (23% among films), against a bar of 11% and 64% for predicting no change", "least_change_taken_as_resolved": "26%"}, "refractive index": {"bar": "missed, with an error in a change of 4.1% among films, against a bar of 3.5% and 19% for predicting no change", "least_change_taken_as_resolved": "7%"}, "dielectric constant κ": {"bar": "missed, with an error in a change of 37% (45% among films), against a bar of 15% and 90% for predicting no change", "least_change_taken_as_resolved": "57%"}, "Tauc gap": {"bar": "missed, with an error in a change of 23%, against a bar of 9% and 39% for predicting no change", "least_change_taken_as_resolved": "26%"}, "mean bond length": {"bar": "missed, with an error in a change of 2.7% among films, against a bar of 2% and 22% for predicting no change", "least_change_taken_as_resolved": "4%"}, "mean coordination number": {"bar": "missed, with an error in a change of 13% (15% among films), against a bar of 10% and 69% for predicting no change", "least_change_taken_as_resolved": "17%"}}}, "atoms_in_the_cell": {"Hf": 26, "La": 7, "N": 15, "O": 49, "Y": 6}, "density_g_per_cm3": 8.238, "youngs_modulus_gpa": 122.768, "mean_coordination": 6.051, "mean_bond_length_angstrom": 2.225, "formation_energy_ev_per_atom": -3.234, "static_dielectric_constant": 22.263, "refractive_index": 2.225, "tauc_gap_ev": 3.865, "bulk_modulus_gpa": 109.251, "shear_modulus_gpa": 46.761, "electronic_dielectric_constant": 4.723, "hse06_gap_between_levels_at_gamma_ev": 3.692, "failures": [], "structure_from_the_learned_potential": {"cubic_cell_side_angstrom": 11.299, "positions_angstrom": {"Hf": [[0.217, 2.949, 7.259], [8.546, 3.043, 6.032], [1.822, 3.378, 2.151], [6.314, 0.833, 6.597], [2.477, 5.041, 5.221], [3.71, 7.411, 7.47], [5.162, 4.717, 7.059], [1.066, 6.4, 1.771], [6.623, 6.597, 9.803], [6.976, 4.677, 1.406], [3.922, 2.075, 8.44], [4.573, 1.696, 0.298], [8.64, 5.806, 7.393], [10.165, 7.953, 10.577], [7.659, 0.962, 0.476], [7.27, 8.763, 0.719], [6.862, 8.958, 6.284], [6.774, 2.912, 9.553], [10.715, 5.297, 4.756], [2.511, 0.482, 3.076], [0.852, 6.144, 7.892], [7.204, 5.764, 4.502], [9.867, 8.67, 7.524], [5.034, 2.991, 4.349], [1.089, 2.085, 10.157], [3.496, 9.466, 0.94]], "La": [[1.168, 8.332, 4.571], [3.159, 5.094, 10.009], [4.444, 7.321, 3.399], [3.661, 10.359, 5.858], [10.726, 11.174, 5.132], [10.099, 4.439, 10.278], [9.976, 2.767, 2.394]], "N": [[5.435, 1.278, 9.773], [0.785, 6.36, 5.829], [6.396, 7.557, 4.886], [4.965, 3.795, 8.864], [10.023, 1.631, 6.516], [5.984, 10.582, 5.354], [2.137, 7.58, 8.689], [8.418, 1.906, 10.294], [7.179, 4.749, 6.353], [3.144, 5.407, 7.136], [10.063, 9.718, 9.174], [10.301, 6.878, 8.576], [1.039, 4.405, 8.995], [10.035, 4.423, 6.901], [6.301, 2.669, 0.765]], "O": [[5.336, 6.414, 8.253], [3.421, 9.947, 10.303], [4.7, 5.058, 4.99], [2.357, 6.315, 3.613], [3.091, 2.595, 10.348], [3.089, 3.525, 3.759], [2.572, 7.744, 1.458], [3.697, 9.776, 3.407], [0.748, 0.247, 10.605], [0.318, 4.565, 2.921], [4.546, 0.35, 7.544], [9.401, 8.879, 0.967], [1.921, 10.541, 1.664], [9.272, 0.722, 1.606], [7.301, 10.803, 7.79], [7.57, 9.658, 2.555], [5.329, 8.659, 1.64], [7.545, 6.416, 2.503], [6.951, 2.036, 5.017], [4.727, 2.678, 6.388], [7.5, 2.236, 7.732], [4.838, 11.225, 1.14], [7.86, 7.73, 7.747], [5.911, 8.333, 10.384], [0.344, 3.018, 0.506], [0.967, 3.695, 5.503], [8.817, 4.208, 0.987], [0.556, 8.869, 11.176], [10.741, 9.746, 3.327], [8.877, 9.38, 5.713], [6.31, 4.191, 3.25], [8.219, 7.198, 10.873], [11.069, 6.293, 0.222], [2.326, 4.958, 1.01], [0.778, 1.636, 2.972], [10.706, 2.28, 9.082], [10.954, 6.979, 3.274], [7.861, 4.923, 9.153], [9.126, 3.914, 4.267], [3.308, 8.034, 5.599], [5.081, 8.991, 7.507], [2.992, 1.893, 1.573], [0.244, 9.413, 6.617], [1.72, 11.112, 4.812], [4.378, 1.126, 3.838], [5.827, 5.536, 11.28], [7.283, 10.463, 10.975], [9.049, 6.497, 5.217], [1.897, 1.758, 8.089]], "Y": [[10.998, 10.497, 1.186], [9.188, 0.643, 8.629], [5.74, 10.605, 3.146], [1.332, 9.711, 9.414], [5.547, 10.274, 9.344], [9.041, 8.31, 3.464]]}}, "structure_relaxed_by_dft": {"cubic_cell_side_angstrom": 11.291, "positions_angstrom": {"Hf": [[0.241, 2.93, 7.256], [8.545, 3.0, 6.038], [1.836, 3.38, 2.144], [6.307, 0.824, 6.631], [2.48, 5.031, 5.178], [3.702, 7.413, 7.447], [5.163, 4.71, 7.049], [1.097, 6.396, 1.765], [6.688, 6.659, 9.708], [6.943, 4.725, 1.364], [3.923, 2.064, 8.442], [4.567, 1.708, 0.292], [8.645, 5.791, 7.328], [10.178, 7.951, 10.606], [7.616, 0.966, 0.494], [7.269, 8.739, 0.733], [6.834, 8.939, 6.314], [6.782, 2.957, 9.586], [10.692, 5.263, 4.732], [2.5, 0.496, 3.079], [0.868, 6.136, 7.871], [7.123, 5.726, 4.493], [9.845, 8.664, 7.544], [5.063, 2.974, 4.349], [1.091, 2.108, 10.147], [3.496, 9.482, 0.959]], "La": [[1.143, 8.317, 4.567], [3.248, 5.123, 10.015], [4.447, 7.369, 3.405], [3.627, 10.372, 5.864], [10.685, 11.172, 5.118], [10.098, 4.472, 10.225], [9.973, 2.796, 2.301]], "N": [[5.434, 1.282, 9.753], [0.791, 6.319, 5.796], [6.349, 7.522, 4.946], [4.973, 3.783, 8.848], [10.022, 1.604, 6.55], [5.96, 10.563, 5.372], [2.131, 7.589, 8.677], [8.423, 1.901, 10.321], [7.181, 4.704, 6.332], [3.157, 5.411, 7.09], [10.069, 9.699, 9.195], [10.29, 6.868, 8.557], [1.071, 4.394, 8.969], [10.036, 4.396, 6.883], [6.287, 2.712, 0.702]], "O": [[5.278, 6.386, 8.282], [3.413, 9.977, 10.314], [4.761, 5.048, 4.943], [2.371, 6.327, 3.579], [3.095, 2.602, 10.331], [3.107, 3.514, 3.75], [2.572, 7.755, 1.438], [3.694, 9.812, 3.381], [0.698, 0.273, 10.619], [0.356, 4.56, 2.94], [4.541, 0.332, 7.545], [9.398, 8.881, 0.987], [1.912, 10.541, 1.673], [9.198, 0.723, 1.673], [7.307, 10.765, 7.793], [7.552, 9.617, 2.581], [5.32, 8.669, 1.633], [7.437, 6.454, 2.499], [6.946, 2.001, 5.025], [4.73, 2.671, 6.392], [7.504, 2.213, 7.752], [4.867, 11.234, 1.14], [7.798, 7.689, 7.825], [5.924, 8.332, 10.39], [0.359, 3.065, 0.498], [1.005, 3.671, 5.517], [8.775, 4.264, 0.94], [0.561, 8.885, 11.2], [10.723, 9.72, 3.34], [8.845, 9.313, 5.729], [6.348, 4.121, 3.209], [8.238, 7.185, 10.886], [11.1, 6.29, 0.205], [2.371, 4.958, 1.012], [0.749, 1.628, 2.933], [10.689, 2.325, 9.093], [10.929, 6.942, 3.261], [7.856, 4.918, 9.11], [9.175, 3.824, 4.255], [3.292, 8.056, 5.58], [5.061, 8.972, 7.53], [2.98, 1.88, 1.557], [0.224, 9.384, 6.61], [1.697, 11.126, 4.811], [4.371, 1.135, 3.832], [5.843, 5.522, 11.16], [7.282, 10.456, 10.988], [9.004, 6.446, 5.188], [1.886, 1.719, 8.104]], "Y": [[10.983, 10.517, 1.207], [9.186, 0.65, 8.659], [5.758, 10.629, 3.161], [1.323, 9.736, 9.425], [5.541, 10.269, 9.362], [9.019, 8.278, 3.482]]}}, "run_times": ["melt and quench on the learned potential PET-MAD-S 1.6 (with VASP's single points, to correct its pressure), 6 runs (98 to 103 atoms): 7,326 to 11,008 s each on 4 vCPUs (AMD EPYC).", "r²SCAN+rVV10 relaxation in VASP, 6 runs (98 to 103 atoms): 544 to 2,136 s each on 16 vCPUs (AMD EPYC, Intel Xeon).", "r²SCAN response to a field in VASP, 4 runs (98 to 103 atoms): 3,270 to 4,298 s each on 16 vCPUs (AMD EPYC).", "r²SCAN+rVV10 force constants in VASP, 4 runs (98 to 103 atoms): 764 to 1,882 s each on 16 vCPUs (AMD EPYC, Intel Xeon).", "r²SCAN+rVV10 elastic constants in VASP, 6 runs (98 to 103 atoms): 1,456 to 5,692 s each on 16 vCPUs (AMD EPYC, Intel Xeon).", "HSE06 levels in VASP, 4 runs (98 to 103 atoms): 325 to 595 s each on 16 vCPUs (Intel Xeon).", "r²SCAN optical spectrum in VASP, 4 runs (98 to 103 atoms): 781 to 1,309 s each on 16 vCPUs (AMD EPYC, Intel Xeon)."]}